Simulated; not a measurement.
{"formula": "C10H16ClN3O3", "space_group": "P-1", "property": "Bader charges", "method": {"name": "r²SCAN+rVV10, with Bader's analysis of the density", "program": "our DFT code", "known_error": "In our tests on over 100 crystals, our DFT code's and VASP's mean charges of an element differed by 0.01 e in the median, and by about 0.3 e at most, in perchlorates, where our DFT code's match a calculation with all the electrons."}, "notes": ["Sites are numbered by element in the order of the structure's list, and are given only where an element's atoms differ by 0.05 e or more.", "A Bader charge is not an oxidation state: in a salt it's usually smaller, and in an alloy it also counts how the atoms share the space.", "Our own script averages the atoms' charges, and gives any maximum of the density on a bond between two like atoms of a non-metal or metalloid to those atoms."], "caution": "The crystal's structure or ground state is in some doubt; see the notes after the results.", "values": {"mean_charges_e": {"C": 0.2, "H": 0.2, "O": -0.78, "N": -0.69, "Cl": -0.76}, "charges_of_unlike_sites_e": {"C1": 0.27, "C2": 0.26, "C3": 0.29, "C4": 0.0, "C5": 0.0, "C6": -0.02, "C7": -0.01, "C8": 0.36, "C9": 0.45, "C10": 0.34, "H1": 0.49, "H2": 0.08, "H3": 0.08, "H4": 0.08, "H5": 0.52, "H6": 0.11, "H7": 0.11, "H8": 0.11, "H9": 0.07, "H10": 0.07, "H11": 0.61, "H12": 0.09, "H13": 0.05, "H14": 0.6, "H15": 0.07, "H16": 0.07, "O1": -0.54, "O2": -0.54, "O3": -1.24, "N1": -1.13, "N2": 0.27, "N3": -1.22}, "mean_basin_volumes_Å3": {"C": 9.1, "H": 4.9, "O": 17.8, "N": 9.7, "Cl": 33.9}}, "structure": {"cell": {"a": 7.218, "b": 9.093, "c": 9.534, "alpha": 109.63, "beta": 90.9, "gamma": 96.48}, "sites": [["C", "2i", 0.1136, 0.4033, 0.3219], ["C", "2i", 0.2093, 0.4971, 0.1145], ["C", "2i", 0.2218, 0.0555, 0.5983], ["C", "2i", 0.2405, 0.9469, 0.6705], ["C", "2i", 0.2569, 0.0186, 0.4475], ["C", "2i", 0.2898, 0.8017, 0.5916], ["C", "2i", 0.3058, 0.873, 0.3683], ["C", "2i", 0.3035, 0.4763, 0.4008], ["C", "2i", 0.3218, 0.7593, 0.4378], ["C", "2i", 0.3957, 0.566, 0.2007], ["H", "2i", -0.0073, 0.3205, 0.1075], ["H", "2i", 0.0114, 0.4866, 0.3552], ["H", "2i", 0.0647, 0.2963, 0.3448], ["H", "2i", 0.1107, 0.584, 0.1415], ["H", "2i", 0.2047, 0.266, 0.1223], ["H", "2i", 0.224, 0.4546, -0.0052], ["H", "2i", 0.2177, 0.9772, 0.7882], ["H", "2i", 0.244, 0.1028, 0.3916], ["H", "2i", 0.2928, 0.5054, 0.5202], ["H", "2i", 0.3057, 0.7221, 0.6522], ["H", "2i", 0.2941, 0.0058, 0.0766], ["H", "2i", 0.3264, 0.8468, 0.2507], ["H", "2i", 0.4033, 0.3907, 0.3662], ["H", "2i", 0.4517, 0.1455, 0.1122], ["H", "2i", 0.4566, 0.6644, 0.1689], ["H", "2i", 0.4936, 0.478, 0.1739], ["O", "2i", 0.1273, 0.2313, 0.8114], ["O", "2i", 0.1508, 0.3003, 0.6147], ["O", "2i", 0.3236, 0.1176, 0.1352], ["N", "2i", 0.1269, 0.3612, 0.1574], ["N", "2i", 0.1641, 0.2036, 0.6791], ["N", "2i", 0.3717, 0.6137, 0.3608], ["Cl", "2i", 0.2895, 0.7588, 0.9453]], "relaxed_in": "r²SCAN+rVV10", "starting_structure": "a measured one from the Crystallography Open Database"}, "ground_state": {"method": "r²SCAN+rVV10", "program": "our DFT code", "energy_above_hull_meV_per_atom": 255, "magnetic_order": "none"}, "notes_on_the_results": {"notes": ["The basins leave out 2% of the cell, where the density is under 0.001 electrons per bohr³.", "The remaining notes are on the crystal's structure and ground state.", "Its volume ends 6% smaller than in the measured structure from which it began. The calculation leaves out thermal and zero-point expansion.", "In our tests on crystals of molecules, so narrow a gap in r²SCAN+rVV10 was typically 25 to 40% narrower than HSE06's, which may itself be too narrow."]}, "run_times": {"this_property": ["Our DFT code, r²SCAN+rVV10 single point with Bader charges (66 atoms, 72 k-points): 35 s on 16 vCPUs (AMD EPYC)."]}}